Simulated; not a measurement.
{"formula": "Fe3Ir8", "space_group": "C2/m", "property": "surface energy and work function", "of": {"face": "(3 1 -2)", "termination": "Fe3Ir8, with Fe3Ir8 at 2.19 Å beneath it as cut"}, "method": {"name": "r²SCAN on a slab", "program": "dft", "known_error": "In our r²SCAN tests on four faces of Fe and Ni, work functions were 0.25 to 1.0 eV too low, and Fe's mean surface energy matched measurement; other magnets' are untested."}, "notes": ["Those differ slightly, which adds to the error of any difference between the runs, and can by itself fail a check.", "The slab was started in the crystal's magnetic order, and no other was tried at the face.", "The surface stress is rough: in our test on one face of a metal, it went from 0.8 to 1.9 N/m with the mesh and the thickness.", "The moments are sizes, for each element's outermost atoms, however deep those lie. Each is within a sphere whose radius is about 0.4 of its atom's shortest bond, so a change in that bond at the face changes the value by that alone.", "The cut breaks 26.1 Fe–Ir (2.66 to 2.70 Å) and 21.8 Ir–Ir (2.67 to 2.69 Å) bonds per nm², for the two new faces together.", "The slab is bare and stoichiometric. A learned potential (PET-OMat) chose its cut and starting positions, from which r²SCAN relaxed it. A reconstruction may have been missed, and no other thickness was tried.", "The values leave out spin–orbit coupling.", "The remaining notes are on the crystal's structure and ground state.", "r²SCAN puts the magnetic metals Cr, Fe and Co too low in energy beside many of their compounds, so one that has been made can seem unstable, most of all where that element is among its competing phases.", "r²SCAN can give a metal moments that are too large, or that the real one lacks, and can choose the wrong order."], "values": {"surface_energy_J_per_m2": 2.34, "work_function_eV": 5.25, "tensile_surface_stress_averaged_over_directions_N_per_m": 3.4, "outer_atoms_move_out_from_slab_middle_A": {"Ir": -0.06, "Fe": -0.02}, "moment_within_spheres_of_topmost_atoms_μB": {"Fe": 3.35}, "their_moment_within_spheres_in_the_crystal_μB": {"Fe": 3.15}}, "structure": {"cell": {"a": 8.487, "b": 3.79, "c": 9.718, "beta": 105.17}, "sites": [["Fe", "2a", 0, 0, 0], ["Fe", "4i", 0.0889, 0, 0.637], ["Ir", "4i", 0.1824, 0, 0.2736], ["Ir", "4i", 0.2735, 0, 0.909], ["Ir", "4i", 0.3629, 0, 0.5448], ["Ir", "4i", 0.4544, 0, 0.1819]], "relaxed_in": "r²SCAN", "starting_structure": "a calculated one from the Alexandria database", "slab": {"atoms": 55, "thickness_A": 11.0, "surface_cell": {"a": 7.09, "b": 9.72, "gamma": 87.0}}}, "ground_state": {"method": "r²SCAN", "program": "dft", "energy_above_hull_meV_per_atom": 27, "magnetic_order": "ferrimagnetic"}, "run_times": {"this_property": ["The learned potential PET-OMat, first guess at the structure, which DFT may not use (11 atoms): 11 s on 4 vCPUs (Intel Xeon).", "The learned potential PET-OMat, screening and relaxations of candidate slabs, 3 runs (at most 96 atoms): from 18 s (1 face) to 2.2 min (20 faces) on 16 vCPUs, summing to 3.0 min.", "r²SCAN relaxation in a fixed cell, 2 runs (spin-polarised, cell with vacuum): 3.4 min (66 atoms, 20 k-points, 5 steps) and 4.0 min (55 atoms, 24 k-points, 6 steps) on 16 vCPUs (AMD EPYC).", "r²SCAN single point, 3 runs (spin-polarised): from 55 s (11 atoms, 1,470 k-points) to 4.3 min (55 atoms, 48 k-points, cell with vacuum) on 16 vCPUs (AMD EPYC), summing to 9.0 min.", "r²SCAN single point, 2 runs (11 atoms, 1,440 k-points, spin-polarised): 74 s to 2.6 min each on 16 vCPUs (AMD EPYC).", "r²SCAN relaxation in a fixed cell (55 atoms, 24 k-points, spin-polarised, cell with vacuum, 5 steps): 8 s on one H100 GPU.", "r²SCAN single point (55 atoms, 48 k-points, spin-polarised, cell with vacuum): 40 s on one H100 GPU.", "Together these used 6.2 vCPU-hours and 48 s of an H100.", "These runs were for 3 cuts of its faces together."]}}